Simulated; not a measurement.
{"material": "amorphous SiO₂/largely crystalline HfO₂ with an oxide layer of 75% Al and 25% Po", "family": "dipole layers between amorphous silica and largely crystalline hafnia", "design": {"dopant": "Po", "codopant": "Al", "share": 75}, "added_cations_1e14_per_cm2": {"Al": 5.44, "Po": 1.81}, "method": "Learned potentials made this structure. NEP89 quenched the two films, and PET-MAD relaxed them, and then, with every mass set to 25 u, melted the middle of the stack at 5000 K, held it at 3200 K for 4.5 ps, cooled it to 1400 K in 9 ps and then to 100 K, and relaxed it. r²SCAN at 500 eV (PAW, Γ point, dipole correction) then relaxed it for up to 12 steps, towards 0.12 eV/Å. Atoms tagged 0 stayed where the potentials put them, and those tagged 2 moved as one body. The undoped stacks' and crystalline oxides' values were calculated beforehand in the DFT code, with the same PAW files. A threshold shift is the vacuum step of a blank, which is the same stack with a layer of HfO₂, less this stack's.", "check_against_measurements": "This method missed its check: for six elements, differences between mean shifts were 0.32 V off, where 0.25 was allowed and predicting no change gives 0.44. That supports a large change's direction, and not its size. The other quantities are unchecked. Measured with Al alone, in other stacks: +40 mV for each 10¹⁴/cm² (Suarez-Segovia et al., IEEE Electron Device Letters), and +0.12 V for 0.56 nm of its oxide (Zheng et al., IEEE Transactions on Electron Devices, 2022). No measured shift was compared for Po.", "limits": "There is no silicon channel, gate metal or fixed charge, and the layer was put at the interface by hand. The potentials have no explicit long-range electrostatics. PET-MAD's energies favour large dipoles more than r²SCAN's do, so it probably exaggerates differences between layers. The slab's free faces can set its gap. The melt's height is fixed by an assumed volume for each oxide, which the added thickness mostly repeats.", "note": "This is one small glass. Its step scatters from glass to glass by 0.6 to 1.2 V, depending on the layer, so only the mean of many is a prediction. A state's shares are as the DFT code divides it among the atoms, and another division would give other shares.", "zero_of_the_shifts": "The blank only adds HfO₂ to HfO₂, which should shift nothing, yet its vacuum step lies 0.26 ± 0.05 V from that of the stack with no layer, for an unknown cause. So the zero of these shifts is unsure by about that much, and those from the blank were mostly more negative than the measured ones.", "threshold_shift_of_all_cells_V": {"mean": -0.368, "standard_error": 0.079, "cells": 126, "mean_from_the_stack_with_no_layer": -0.106}, "r2SCAN": {"vacuum_step_hafnia_less_silica_eV": -1.597, "slab_gap_eV": 3.639, "highest_filled_state_shares": {"O": 0.95, "Si": 0.03, "Hf": 0.0, "Al": 0.01, "Po": 0.0}, "lowest_empty_state_shares": {"O": 0.46, "Si": 0.02, "Hf": 0.02, "Al": 0.01, "Po": 0.49}, "threshold_shift_V": -0.026, "largest_force_left_eV_per_angstrom": 0.096, "dopants": {"Al": {"effective_coordination_number": 4.13, "oxygen_bond_angstrom": 1.793, "share_of_its_oxygens_on_Si": 0.39, "share_of_its_oxygens_on_Hf": 0.61}, "Po": {"effective_coordination_number": 4.12, "oxygen_bond_angstrom": 2.129, "share_of_its_oxygens_on_Si": 0.5, "share_of_its_oxygens_on_Hf": 0.6}}, "Si_O_Si_bridges": 39, "oxygens_on_one_Si": 18, "O_O_bonds": 0}, "structure_from_the_learned_potentials": {"cell_angstrom": [10.5, 10.5, 28.0], "elements": "O Si O Si O O O Si Si Si Si O O O O O O O Si O O O O O O O O Si Si O O O Si Si Si Si O O O O O Si O Si Si O O Si O O O Si Si Si O O Si O O O O O O O O O O Si Si O O Si O O O O Hf O Hf O Hf O O O O O O O Hf O O O O Hf O Hf Hf Hf Hf Hf O O O O O O O O Hf Hf O O O O O O O O Hf Hf O O Hf O Hf O O Hf O Hf O Hf O O Hf O Hf O Hf Hf O Hf O O O O Al O O O O O O Po Al Al Al Al O O Al Po O O O", "tags": "111000110111011110001100110111010010110011110001111000000001000001000001122112111111121221121221221122221211112111222112122222222112112122121122111111111111111111111", "positions_angstrom": [[8.803, 6.714, 13.549], [2.094, 1.18, 11.868], [6.816, 2.148, 9.979], [8.991, 2.382, 6.121], [5.299, 9.043, 7.02], [9.316, 6.219, 5.035], [0.555, 1.027, 11.425], [9.48, 0.768, 11.168], [4.609, 7.704, 7.603], [2.772, 3.657, 13.734], [7.024, 1.924, 11.587], [1.935, 9.627, 9.618], [9.418, 9.768, 7.383], [9.095, 9.915, 11.928], [6.939, 5.685, 9.527], [3.402, 4.785, 12.846], [4.324, 5.12, 9.336], [3.86, 3.095, 7.909], [1.38, 1.75, 6.48], [6.755, 5.609, 5.028], [0.396, 5.096, 11.728], [4.909, 7.621, 9.183], [10.026, 8.776, 5.034], [5.055, 3.831, 5.769], [6.772, 8.236, 12.93], [9.006, 0.84, 9.576], [8.08, 2.36, 7.475], [5.399, 6.198, 9.905], [0.727, 5.425, 10.142], [1.058, 8.525, 11.949], [10.437, 7.407, 7.233], [6.247, 3.003, 12.442], [5.292, 5.45, 5.701], [2.692, 6.386, 6.052], [2.508, 0.58, 9.111], [8.342, 5.941, 8.661], [6.309, 5.55, 13.402], [9.73, 5.488, 9.418], [0.071, 2.704, 6.394], [8.96, 0.892, 5.417], [1.796, 4.379, 9.443], [9.599, 0.041, 15.336], [1.479, 6.886, 9.979], [1.092, 8.428, 10.359], [9.948, 10.167, 5.884], [8.339, 5.241, 7.22], [8.464, 3.611, 5.202], [7.678, 1.418, 8.786], [6.631, 0.396, 12.142], [9.827, 10.275, 16.982], [2.343, 2.409, 12.835], [4.161, 2.634, 6.386], [5.199, 0.071, 7.535], [8.218, 5.172, 5.601], [0.951, 0.298, 5.882], [2.693, 2.35, 5.715], [10.4, 7.28, 5.602], [2.547, 5.174, 7.145], [3.906, 0.121, 8.514], [10.145, 8.67, 9.694], [8.208, 7.57, 8.502], [5.4, 6.366, 7.068], [3.919, 6.022, 5.018], [6.625, 0.3, 8.243], [1.715, 1.569, 8.044], [2.874, 1.404, 10.466], [4.995, 1.237, 6.409], [9.597, 8.398, 8.233], [3.162, 4.442, 8.473], [3.12, 7.67, 6.946], [1.366, 6.71, 5.2], [7.187, 6.868, 13.723], [0.785, 7.959, 17.393], [1.855, 9.856, 22.978], [1.856, 6.358, 22.982], [3.614, 3.185, 15.081], [6.402, 4.543, 18.796], [1.854, 2.855, 22.978], [4.371, 1.126, 18.705], [2.935, 10.385, 18.338], [1.608, 9.962, 16.969], [1.516, 4.849, 17.721], [5.398, 4.609, 17.101], [1.559, 1.307, 16.366], [0.482, 9.791, 14.838], [4.26, 4.608, 20.968], [6.025, 6.526, 19.173], [9.51, 4.614, 20.967], [3.006, 8.107, 22.554], [3.592, 2.743, 17.615], [8.212, 4.465, 18.104], [9.514, 8.106, 20.969], [6.525, 3.13, 15.333], [3.002, 1.106, 22.551], [6.781, 1.109, 21.165], [8.583, 3.081, 16.032], [0.42, 9.856, 21.449], [5.671, 6.358, 21.453], [6.599, 8.477, 18.657], [9.845, 8.291, 18.892], [9.507, 1.112, 20.966], [1.535, 4.608, 21.164], [9.546, 9.86, 22.917], [9.544, 2.86, 22.918], [5.576, 10.019, 19.328], [9.548, 6.358, 22.924], [5.715, 2.771, 19.346], [0.818, 6.889, 14.297], [4.915, 6.57, 16.588], [10.166, 4.419, 18.575], [6.785, 4.609, 21.162], [1.366, 4.061, 14.547], [0.013, 2.659, 19.367], [3.385, 6.854, 17.722], [4.256, 1.107, 20.968], [7.107, 6.357, 22.981], [4.297, 9.859, 22.926], [0.345, 9.976, 19.282], [1.917, 3.184, 16.504], [8.252, 1.108, 22.55], [0.322, 6.406, 19.289], [4.297, 6.355, 22.922], [8.256, 8.107, 22.552], [1.54, 8.107, 21.162], [3.003, 4.605, 22.552], [7.104, 2.86, 22.979], [6.787, 8.106, 21.164], [5.667, 2.859, 21.452], [7.106, 9.856, 22.979], [9.287, 0.916, 18.774], [7.096, 6.979, 15.381], [5.668, 9.857, 21.453], [8.08, 1.848, 17.584], [8.226, 9.665, 19.126], [0.417, 2.858, 21.449], [2.991, 9.286, 15.65], [8.254, 4.608, 22.552], [1.531, 1.107, 21.162], [10.342, 5.193, 13.626], [0.419, 6.359, 21.452], [5.073, 0.961, 16.691], [1.744, 8.557, 13.785], [4.262, 8.113, 20.971], [4.294, 2.857, 22.921], [3.593, 7.858, 13.07], [5.551, 8.601, 16.922], [4.684, 9.885, 15.897], [8.326, 7.512, 17.797], [5.12, 6.51, 11.435], [10.369, 3.226, 16.923], [8.348, 9.727, 14.678], [8.651, 4.029, 14.037], [2.748, 10.393, 12.694], [4.701, 9.465, 12.379], [7.769, 9.758, 13.002], [1.738, 6.556, 17.992], [4.437, 6.151, 13.037], [6.898, 3.892, 13.75], [9.348, 1.58, 15.018], [8.64, 1.999, 11.845], [4.961, 2.828, 16.254], [9.175, 7.342, 15.769], [4.308, 6.32, 14.854], [9.628, 5.422, 16.005], [5.218, 10.01, 14.227]]}, "structure_after_r2SCAN": {"cell_angstrom": [10.5, 10.5, 28.0], "elements": "O Si O Si O O O Si Si Si Si O O O O O O O Si O O O O O O O O Si Si O O O Si Si Si Si O O O O O Si O Si Si O O Si O O O Si Si Si O O Si O O O O O O O O O O Si Si O O Si O O O O Hf O Hf O Hf O O O O O O O Hf O O O O Hf O Hf Hf Hf Hf Hf O O O O O O O O Hf Hf O O O O O O O O Hf Hf O O Hf O Hf O O Hf O Hf O Hf O O Hf O Hf O Hf Hf O Hf O O O O Al O O O O O O Po Al Al Al Al O O Al Po O O O", "tags": "111000110111011110001100110111010010110011110001111000000001000001000001122112111111121221121221221122221211112111222112122222222112112122121122111111111111111111111", "positions_angstrom": [[8.792, 7.075, 13.415], [2.083, 1.447, 11.78], [6.786, 2.306, 9.856], [8.991, 2.382, 6.121], [5.299, 9.043, 7.02], [9.316, 6.219, 5.035], [0.556, 1.296, 11.316], [9.479, 1.0, 11.118], [4.609, 7.704, 7.603], [2.735, 4.007, 13.543], [7.036, 2.211, 11.46], [1.912, 9.716, 9.622], [9.418, 9.768, 7.383], [9.119, 10.198, 11.966], [6.945, 5.672, 9.515], [3.328, 5.167, 12.684], [4.324, 5.139, 9.33], [3.86, 3.095, 7.909], [1.38, 1.75, 6.48], [6.755, 5.609, 5.028], [0.41, 5.295, 11.687], [4.916, 7.644, 9.165], [10.026, 8.776, 5.034], [5.055, 3.831, 5.769], [6.725, 8.565, 12.825], [8.973, 0.914, 9.553], [8.08, 2.36, 7.475], [5.415, 6.222, 9.868], [0.749, 5.516, 10.093], [1.07, 8.665, 11.913], [10.437, 7.407, 7.233], [6.28, 3.342, 12.272], [5.292, 5.45, 5.701], [2.692, 6.386, 6.052], [2.527, 0.627, 9.101], [8.342, 5.941, 8.661], [6.302, 5.888, 13.37], [9.749, 5.52, 9.392], [0.071, 2.704, 6.394], [8.96, 0.892, 5.417], [1.8, 4.42, 9.451], [9.61, 0.418, 15.152], [1.5, 6.975, 9.924], [1.086, 8.502, 10.332], [9.948, 10.167, 5.884], [8.339, 5.241, 7.22], [8.464, 3.611, 5.202], [7.647, 1.456, 8.756], [6.636, 0.704, 12.031], [9.878, 10.711, 16.791], [2.344, 2.737, 12.659], [4.161, 2.634, 6.386], [5.199, 0.071, 7.535], [8.218, 5.172, 5.601], [0.951, 0.298, 5.882], [2.693, 2.35, 5.715], [10.4, 7.28, 5.602], [2.547, 5.174, 7.145], [3.906, 0.121, 8.514], [10.122, 8.704, 9.698], [8.208, 7.57, 8.502], [5.4, 6.366, 7.068], [3.919, 6.022, 5.018], [6.625, 0.3, 8.243], [1.715, 1.569, 8.044], [2.936, 1.51, 10.408], [4.995, 1.237, 6.409], [9.597, 8.398, 8.233], [3.162, 4.442, 8.473], [3.12, 7.67, 6.946], [1.366, 6.71, 5.2], [7.176, 7.214, 13.633], [0.806, 8.424, 17.088], [1.96, 10.413, 22.707], [1.96, 6.915, 22.712], [3.615, 3.58, 14.87], [6.411, 5.065, 18.55], [1.958, 3.412, 22.708], [4.438, 1.635, 18.494], [3.021, 10.868, 18.146], [1.668, 10.429, 16.82], [1.519, 5.344, 17.401], [5.409, 5.098, 16.863], [1.588, 1.724, 16.123], [0.462, 10.144, 14.63], [4.365, 5.165, 20.698], [6.089, 7.065, 18.892], [9.614, 5.17, 20.697], [3.11, 8.663, 22.283], [3.611, 3.227, 17.405], [8.213, 4.873, 17.895], [9.618, 8.662, 20.698], [6.528, 3.521, 15.16], [3.107, 1.663, 22.28], [6.885, 1.665, 20.894], [8.581, 3.442, 15.852], [0.524, 10.413, 21.178], [5.775, 6.914, 21.182], [6.69, 9.012, 18.421], [9.916, 8.841, 18.633], [9.611, 1.669, 20.695], [1.64, 5.165, 20.893], [9.651, 10.417, 22.646], [9.649, 3.417, 22.648], [5.683, 10.57, 19.067], [9.652, 6.914, 22.654], [5.761, 3.296, 19.086], [0.789, 7.252, 14.278], [4.95, 7.066, 16.406], [10.174, 4.955, 18.291], [6.889, 5.166, 20.892], [1.344, 4.396, 14.377], [0.113, 3.221, 19.114], [3.412, 7.357, 17.534], [4.361, 1.664, 20.698], [7.212, 6.914, 22.711], [4.402, 10.416, 22.656], [0.467, 10.51, 18.997], [1.927, 3.61, 16.306], [8.356, 1.665, 22.28], [0.392, 6.931, 19.019], [4.402, 6.912, 22.651], [8.361, 8.664, 22.282], [1.644, 8.664, 20.892], [3.107, 5.162, 22.282], [7.208, 3.416, 22.709], [6.892, 8.663, 20.894], [5.771, 3.416, 21.182], [7.21, 10.413, 22.708], [9.389, 1.459, 18.528], [7.11, 7.38, 15.274], [5.772, 10.413, 21.183], [8.061, 2.246, 17.382], [8.324, 10.204, 18.907], [0.522, 3.415, 21.179], [3.028, 9.7, 15.489], [8.359, 5.165, 22.281], [1.636, 1.664, 20.891], [10.323, 5.553, 13.532], [0.524, 6.916, 21.182], [5.09, 1.441, 16.465], [1.788, 8.877, 13.719], [4.366, 8.67, 20.701], [4.398, 3.414, 22.65], [3.626, 8.197, 12.876], [5.601, 9.098, 16.717], [4.706, 10.352, 15.728], [8.404, 8.013, 17.595], [5.187, 6.64, 11.369], [10.368, 3.603, 16.727], [8.317, 10.07, 14.615], [8.659, 4.398, 13.876], [2.713, 10.683, 12.641], [4.676, 9.829, 12.262], [7.718, 10.076, 12.948], [1.763, 7.034, 17.718], [4.423, 6.479, 12.928], [6.912, 4.242, 13.581], [9.338, 1.946, 14.805], [8.652, 2.286, 11.706], [4.96, 3.289, 16.048], [9.234, 7.751, 15.579], [4.257, 6.734, 14.718], [9.614, 5.831, 15.891], [5.232, 10.408, 14.055]]}, "run_times": ["melt and quench of 2 cells with the learned potential PET-MAD, 64 runs (165 atoms): 3,810 to 7,407 s each on 4 vCPUs (AMD EPYC).", "r²SCAN relaxation, 127 runs (165 atoms): 298 to 1,766 s each on 16 vCPUs (AMD EPYC, Intel Xeon).", "HSE06 single point, 4 runs (165 atoms): 636 to 881 s each on 16 vCPUs (AMD EPYC, Intel Xeon)."]}